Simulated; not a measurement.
{"formula": "NaYb2OsO6", "space_group": "Pmn2_1", "property": "Bader charges", "method": {"name": "r²SCAN, with Bader's analysis of the density", "program": "our DFT code", "known_error": "In our tests on over 100 crystals, our DFT code's and VASP's mean charges of an element differed by 0.01 e in the median, and by about 0.3 e at most, in perchlorates, where our DFT code's match a calculation with all the electrons."}, "notes": ["A Bader charge is not an oxidation state: in a salt it's usually smaller, and in an alloy it also counts how the atoms share the space.", "Our own script averages the atoms' charges, and gives any maximum of the density on a bond between two like atoms of a non-metal or metalloid to those atoms.", "The values leave out spin–orbit coupling.", "The remaining notes are on the crystal's structure and ground state.", "r²SCAN binds trivalent Yb too weakly, by about 0.6 eV for each Yb atom beyond its usual error, and divalent YbCl₂ by 0.4, in our tests against measurement. It also puts Yb's filled 4f levels too high, which narrows the gap of a compound of divalent Yb or closes it.", "Beside the open 4f shell of trivalent Ce, Eu or Yb, the gap in r²SCAN usually opens at the 4f levels, and was 4 to 8 times too narrow in our tests on five oxides.", "The magnetic orders were compared without spin–orbit coupling, which is strong on Os, and can change which is lowest.", "r²SCAN can choose the wrong magnetic order, or give one to a crystal that really has none."], "caution": "The crystal's structure or ground state is in some doubt; see the notes after the results.", "values": {"mean_charges_e": {"Na": 0.88, "Yb": 2.1, "Os": 2.4, "O": -1.25}, "mean_basin_volumes_Å3": {"Na": 8.8, "Yb": 13.0, "Os": 10.6, "O": 14.6}}, "structure": {"cell": {"a": 8.857, "b": 5.626, "c": 5.34}, "sites": [["Na", "2a", 0, 0.2176, 0], ["Yb", "4b", 0.2051, 0.7453, 0.0744], ["Os", "2a", 0, 0.7584, 0.576], ["O", "2a", 0, 0.5827, 0.8892], ["O", "2a", 0, 0.9273, 0.2635], ["O", "4b", 0.1537, 0.9676, 0.7308], ["O", "4b", 0.1583, 0.5532, 0.4346]], "relaxed_in": "r²SCAN", "starting_structure": "a guess, made by putting other elements into another crystal's structure, and relaxing or resizing it with learned potentials"}, "ground_state": {"method": "r²SCAN", "program": "our DFT code", "energy_above_hull_meV_per_atom": 22, "magnetic_order": "ferrimagnetic"}, "notes_on_the_results": {"notes": ["The remaining notes are on the crystal's structure and ground state.", "The crystal's relaxation began in space group P2_1/c with 20 atoms in the primitive cell, and didn't keep that symmetry.", "Started from a learned potential's guess instead, DFT relaxes the crystal into another form, with space group P2_1/c and 12.10 Å³ per atom, which is 5 meV per atom lower."]}, "run_times": {"this_property": ["Our DFT code, r²SCAN single point with Bader charges (40 atoms, 90 k-points, spin-polarised): 12 min on 16 vCPUs (Intel Xeon)."]}}